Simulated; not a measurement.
{"formula": "Rb3KVCl6", "space_group": "R-3c", "property": "relaxed structure and formation energy", "method": {"name": "r²SCAN+U+rVV10 (U = 1 eV on V)", "program": "dft", "known_error": "On oxides and halides with a U in our tests, it missed measured formation enthalpies by 0.03 eV per atom and volumes by 2% on average. Its competing phases and elements may have used any of our builds. Put on one zero, their energies agreed within 0.13 meV per atom in nine of ten, but about one magnetic run in fifty ended in another state."}, "notes": ["A learned potential took the relaxation's first steps, and DFT finished it. No distortion of lower symmetry was looked for, except any that an order of spins or orbitals brings, so the crystal may be unstable against one.", "The hull is built from a list of measured and predicted phases of these elements, in the same method. Most of those were relaxed by a learned potential and then loosely by DFT, which in a few left the potential's cell as it was.", "The energies of the metals with a U, and of O₂, F₂ and Cl₂, each have a shift that is fitted to measured formation enthalpies.", "The formation energy is relative to bcc Rb, bcc K, V's fitted energy and Cl₂'s fitted energy.", "Our list of phases has no other structure of this formula, so none was compared.", "In our tests on five chlorides and bromides, the gap in r²SCAN with a U was up to 1.5 eV too narrow.", "r²SCAN+U+rVV10 can choose the wrong magnetic order, or give one to a crystal that really has none."], "caution": "Some of these results are doubtful; see the notes after them.", "structure": {"cell": {"a": 12.23, "c": 14.894}, "sites": [["Rb", "18e", 0.3709, 0, 0.25], ["K", "6a", 0, 0, 0.25], ["V", "6b", 0, 0, 0], ["Cl", "36f", 0.0241, 0.1789, 0.4006]], "relaxed_in": "r²SCAN+U+rVV10 (U = 1 eV on V)", "before_relaxation": {"source": "a guess, made by putting other elements into another crystal's structure, and relaxing or resizing it with learned potentials", "space_group": "R-3c", "cell": {"a": 12.442, "c": 14.992}, "sites": [["Rb", "18e", 0.373, 0, 0.25], ["K", "6a", 0, 0, 0.25], ["V", "6b", 0, 0, 0], ["Cl", "36f", 0.0219, 0.1765, 0.4017]]}}, "values": {"formation_energy_eV_per_atom": -2.102, "energy_above_hull_meV_per_atom": 0, "band_gap_eV": 3.46, "gap_is_direct": false, "least_direct_gap_eV": 3.49, "density_g_per_cm3": 2.89, "volume_Å3_per_atom": 29.23, "magnetic_order": "antiferromagnetic", "kind_of_order_is_decided_in_this_method": false, "net_moment_μB_per_formula_unit": 0.0, "dimensions_of_bonding": 3, "is_polar": false, "nearest_neighbours_Å": {"V–Cl": 2.53, "K–Cl": 3.04, "Rb–Cl": 3.27}, "neighbours": {"Rb": "8 Cl at 3.27 to 3.40 Å", "K": "6 Cl at 3.04 Å [distorted KCl₆ trigonal prism]", "V": "6 Cl at 2.53 Å [VCl₆ octahedron]", "Cl": "1 V at 2.53 Å, 1 K at 3.04 Å and 4 Rb at 3.27 to 3.40 Å"}, "shortest_distances_of_other_pairs_Å": {"K–V": 3.72}, "lowest_mixture_of_other_formulas": [{"formula": "RbVCl3", "space_group": "P6_3/mmc", "share_of_atoms": 0.455, "formation_energy_eV_per_atom": -1.929, "structure_is_from": "the Materials Project"}, {"formula": "RbCl", "space_group": "Pm-3m", "share_of_atoms": 0.364, "formation_energy_eV_per_atom": -2.226, "structure_is_from": "the Materials Project"}, {"formula": "KCl", "space_group": "Fm-3m", "share_of_atoms": 0.182, "formation_energy_eV_per_atom": -2.232, "structure_is_from": "the Materials Project"}], "energy_above_that_mixture_meV_per_atom": -10}, "notes_on_the_results": {"notes": ["The RbCl in the mixture lies 5 meV per atom below its usual form, which is in space group Fm-3m (COD 9009736).", "The relaxed crystal is itself among the listed phases, one built by analogy with a form of Rb₃KCdCl₆.", "The magnetic order is undecided, since the lowest states are too close to rank with confidence. The spins lie 7.4 Å or more apart and hardly couple, so they would be paramagnetic at all but the lowest temperatures.", "The gap depends on the order: in r²SCAN+U+rVV10 and on the same k-points, another state, with a net moment of 3.0 μB per formula unit, has a gap that is 0.07 eV narrower.", "Occupations of the d shells' natural orbitals, out of 1 for each spin, with U = 1 eV on V: V, majority 0.99 × 3, 0.15 × 2 and minority 0.12 × 2, 0.03 × 3.", "The band gap is indirect, from the zone-boundary point k = (0.5, 0.5, 0) to Γ. The least direct gap lies at Γ. Here k is in the reciprocal axes of the conventional cell."]}, "run_times": {"relaxation_and_ground_state": ["The learned potential PET-OMat, first guess at the structure, which DFT may not use (22 atoms): 11 s on 4 vCPUs (AMD EPYC).", "r²SCAN+U+rVV10 single point, 8 runs (spin-polarised): from 10 s (22 atoms, 3×3×3 k-mesh, light settings) to 24 s (22 atoms, 54 k-points) on 16 vCPUs (Intel Xeon), summing to 2.4 min.", "r²SCAN+U+rVV10 single point (22 atoms, 16 k-points, spin-polarised, light settings): 36 s on 4 vCPUs (Intel Xeon).", "r²SCAN+U+rVV10 relaxation (22 atoms, 3×3×3 k-mesh, spin-polarised, 5 steps): 11 s on 16 vCPUs (AMD EPYC).", "r²SCAN+U+rVV10 single point (22 atoms, 3×3×3 k-mesh, light settings): 60 s on 4 vCPUs (Intel Xeon).", "r²SCAN+U+rVV10 single point with band energies, 2 runs (22 atoms, 54 k-points, spin-polarised): 31 s (bands at 12 k-points) and 39 s (bands at 35 k-points) on 16 vCPUs (Intel Xeon).", "Together these used 67 vCPU-minutes."]}}